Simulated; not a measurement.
{"formula": "C6H4Cl2N2Ni", "space_group": "Pnma", "property": "effective masses", "method": {"name": "r²SCAN+rVV10 without spin–orbit coupling or phonons, as the bare bands' conductivity masses, averaged over each edge's carriers at 300 K", "program": "The DFT code and BoltzTraP2 26.3.1"}, "notes": ["A carrier's mass is the harmonic mean over directions.", "The distance to the next band is the least at one k-point, among the states within 0.1 eV of the edge.", "The moments are held in their order, which a real crystal may have lost at 300 K. Another order, even of nearly the same energy, can halve or double a heavy mass.", "Values are capped at 50 mₑ. A heavier mass is only rough, and the interpolation's noise can make it far too light.", "Coordinates of k are in the reciprocal axes of the conventional cell.", "The remaining notes are on the crystal's structure and ground state.", "Another structure of this formula may hold other molecules, as an isomer does, and then isn't a form of the same compound.", "Without a U, the gap in r²SCAN+rVV10 of a compound with moments on an open d shell can be several times too narrow.", "r²SCAN+rVV10 can choose the wrong magnetic order, or give one to a crystal that really has none."], "caution": "Some of these results are doubtful; see the notes after them.", "structure": {"cell": {"a": 15.461, "b": 3.511, "c": 14.072}, "sites": [["Ni", "4c", 0.0092, 0.25, 0.1108], ["C", "4c", 0.0753, 0.25, 0.3078], ["C", "4c", 0.1103, 0.25, 0.4772], ["C", "4c", 0.1371, 0.25, 0.3804], ["C", "4c", 0.183, 0.25, 0.1941], ["C", "4c", 0.225, 0.25, 0.3569], ["C", "4c", 0.2477, 0.25, 0.2618], ["N", "4c", 0.0899, 0.25, 0.5563], ["N", "4c", 0.0986, 0.25, 0.2165], ["H", "4c", 0.0067, 0.25, 0.3237], ["H", "4c", 0.1982, 0.25, 0.119], ["H", "4c", 0.2743, 0.25, 0.4117], ["H", "4c", 0.3147, 0.25, 0.24], ["Cl", "4c", 0.07, 0.25, 0.8188], ["Cl", "4c", 0.4127, 0.25, 0.5261]], "relaxed_in": "r²SCAN+rVV10", "starting_structure": "a measured one from the Crystallography Open Database"}, "values": {"electron_mass_mₑ": 3.7, "electron_masses_by_direction_mₑ": {"along b": 1.4, "along a": 14, "along c": "over 50"}, "electron_density_of_states_mass_mₑ": 6.9, "effective_density_of_conduction_states_at_300_K_per_cm3": 4.5e+20, "conduction_bottom_at": "zone-boundary point k = (0, 0.5, 0)", "distance_to_the_next_conduction_band_of_its_spin_eV": 0.0, "hole_mass_mₑ": 2.1, "hole_masses_by_direction_mₑ": {"along b": 0.72, "along c": "over 50", "along a": "over 50"}, "hole_density_of_states_mass_mₑ": 3.8, "effective_density_of_valence_states_at_300_K_per_cm3": 1.9e+20, "valence_top_at": "zone-boundary point k = (0, 0, 0.5)", "distance_to_the_next_valence_band_of_its_spin_eV": 0.01}, "ground_state": {"method": "r²SCAN+rVV10", "program": "dft", "energy_above_hull_meV_per_atom": 256, "magnetic_order": "antiferromagnetic", "kind_of_order_is_decided_in_this_method": false}, "notes_on_the_results": {"notes": ["Electrons, whose edge lies at the zone-boundary point k = (0, 0.5, 0): 1.35 mₑ along b, 13.7 along a and 310 along c, with a harmonic mean of 3.67. Their density-of-states mass, with all bands and valleys, is 6.87 mₑ. Two bands of one spin meet at the edge, to within 5 meV.", "Holes, whose edge lies at the zone-boundary point k = (0, 0, 0.5): 0.72 mₑ along b, over 290 along c and over 290 along a, with a harmonic mean of 2.14. Their density-of-states mass, with all bands and valleys, is 3.83 mₑ. At the edge's own wavevector, the next band of its spin lies 0.09 eV lower. Among the states within 0.1 eV of the edge, that vertical distance falls to about 0.01 eV.", "The remaining notes are on the crystal's structure and ground state.", "Another structure of this formula, in space group Amm2, lies 7 meV per atom below the crystal.", "The magnetic order is undecided, since the lowest states are too close to rank with confidence."], "on_the_method": {"known_error": "We have no test on magnets or on bands as narrow as its electrons', whose masses depend strongly on the functional, and whose real carriers often hop as small polarons."}}, "run_times": {"this_property": ["r²SCAN+rVV10 single point with band energies, 9 runs (60 atoms, 56 k-points, spin-polarised): from 45 s (bands at 1 k-point) to 2.4 min (bands at 160 k-points) on 16 vCPUs (AMD EPYC), summing to 18 min.", "BoltzTraP2, band interpolation and Boltzmann transport (60 atoms, 28 bands, 544 irreducible k-points): 16 s on 4 vCPUs (AMD EPYC).", "Together these used 4.7 vCPU-hours."]}}